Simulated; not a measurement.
{"formula": "Ni8GeSi2", "space_group": "Immm", "property": "electric field gradients and quadrupole couplings", "method": {"name": "r²SCAN", "program": "our DFT code", "known_error": "In our tests on 74 crystals, 83 quadrupole couplings of various elements lay typically 10% from the measured ones, and within 25% four times in five, though small ones can be far off."}, "notes": ["The gradients are for atoms at rest. Vzz is the tensor's principal value of largest size. A coupling is the size of eQVzz/h, for the isotope's tabulated quadrupole moment Q (Stone, IAEA, INDC(NDS)-0833, 2021). A site's number counts its element's sites in the structure's order."], "caution": "Some of these results are doubtful; see the notes after them.", "values": {"sites": {"Ni1": {"Vzz_1e21_V_per_m2": -2.13, "asymmetry": 0.55, "isotope": "61Ni", "quadrupole_coupling_size_MHz": 8.33, "highest_NQR_line_MHz": 4.37}, "Ni2": {"Vzz_1e21_V_per_m2": -3.64, "asymmetry": 0.25, "isotope": "61Ni", "quadrupole_coupling_size_MHz": 14.2, "highest_NQR_line_MHz": 7.2}, "Ni3": {"Vzz_1e21_V_per_m2": 2.04, "asymmetry": 0.43, "isotope": "61Ni", "quadrupole_coupling_size_MHz": 7.98, "highest_NQR_line_MHz": 4.11}, "Ge": {"Vzz_1e21_V_per_m2": -1.68, "asymmetry": 0.12, "Vzz_axis": "along c", "isotope": "73Ge", "quadrupole_coupling_size_MHz": 7.94, "highest_NQR_line_MHz": 1.32}, "Si": {"Vzz_1e21_V_per_m2": -0.87, "asymmetry": 0.79}}}, "structure": {"cell": {"a": 3.634, "b": 6.264, "c": 10.668}, "sites": [["Ni", "4g", 0, 0.3023, 0], ["Ni", "4i", 0, 0, 0.1504], ["Ni", "8l", 0, 0.2241, 0.3369], ["Ge", "2b", 0, 0.5, 0.5], ["Si", "4j", 0.5, 0, 0.3145]], "relaxed_in": "r²SCAN", "starting_structure": "a calculated one from the Alexandria database"}, "ground_state": {"method": "r²SCAN", "program": "our DFT code", "energy_above_hull_meV_per_atom": 32, "magnetic_order": "none"}, "notes_on_the_results": {"notes": ["By Löwdin's projections, Ge's p orbital along the axis of Vzz holds 1.06 electrons, and the two across it 1.09 each on average. These counts move charge from anions to cations, so they compare only between sites with like neighbours, and to about 0.03 electron. In our tests an imbalance of under 0.2 electron followed the gradient poorly.", "The gradient at Ni1, Ni2 and Ni3 is less sure than the known error says. In our repeats of gradients over 0.3 × 10²¹ V/m² that passed our other checks, our DFT code's and VASP's sizes differed by over a quarter at 17 of 48 sites of Ni and 12 of 44 of Ir, against 4% of all others.", "At Ni1, Ni2, Ni3 and Si, a coarser mesh of k-points may change the gradient by up to a quarter, or by 0.04 × 10²¹ V/m² where it is small."]}, "run_times": {"this_property": ["Our DFT code, r²SCAN single point with electric field gradients (11 atoms, 1,600 k-points): 22 s on 16 vCPUs (AMD EPYC).", "Our DFT code, r²SCAN single point with electric field gradients (11 atoms, 768 k-points): 44 s on 4 vCPUs (AMD EPYC).", "Our DFT code, r²SCAN single point (11 atoms, 768 k-points): 54 s on 4 vCPUs (AMD EPYC).", "Together these used 12 vCPU-minutes."]}}